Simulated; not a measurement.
{"material": "amorphous SiO₂/largely crystalline HfO₂ with an oxide layer of 50% Dy and 50% Ge", "family": "dipole layers between amorphous silica and largely crystalline hafnia", "design": {"dopant": "Ge", "codopant": "Dy", "share": 50}, "added_cations_1e14_per_cm2": {"Dy": 3.63, "Ge": 3.63}, "method": "Learned potentials made this structure. NEP89 quenched the two films, and PET-MAD relaxed them, and then, with every mass set to 25 u, melted the middle of the stack at 5000 K, held it at 3200 K for 4.5 ps, cooled it to 1400 K in 9 ps and then to 100 K, and relaxed it. r²SCAN in our DFT code at 500 eV (PAW, Γ point, dipole correction) then relaxed it for up to 12 steps, towards 0.12 eV/Å. Atoms tagged 0 stayed where the potentials put them, and those tagged 2 moved as one body. The undoped stacks' and crystalline oxides' values were calculated beforehand in our DFT code, with the same PAW files. A threshold shift is the vacuum step of a blank, which is the same stack with a layer of HfO₂, less this stack's. The learned potential is poor for open 4f shells, so it melted Y in place of Dy, and only the DFT relaxation tells the two apart. There Dy is trivalent, with its 4f electrons held in the core, so their levels are left out of the gap.", "check_against_measurements": "This method missed its check: for six elements, differences between mean shifts were 0.32 V off, where 0.25 was allowed and predicting no change gives 0.44. That supports a large change's direction, and not its size. The other quantities are unchecked. Measured with Dy alone, in other stacks: about −0.25 V from a 1 nm cap, of which an unknown share reached the interface (Van Elshocht et al., Journal of Vacuum Science and Technology B 27, 209, 2009). No measured shift was compared for Ge.", "limits": "There is no silicon channel, gate metal or fixed charge, and the layer was put at the interface by hand. The potentials have no explicit long-range electrostatics. PET-MAD's energies favour large dipoles more than r²SCAN's do, so it probably exaggerates differences between layers. The slab's free faces can set its gap. The melt's height is fixed by an assumed volume for each oxide, which the added thickness mostly repeats.", "note": "This is one small glass. Its step scatters from glass to glass by 0.6 to 1.2 V, depending on the layer, so only the mean of many is a prediction. A state's shares are as our DFT code divides it among the atoms, and another division would give other shares.", "caution": "Some of these results are doubtful; see the notes after them.", "zero_of_the_shifts": "The blank only adds HfO₂ to HfO₂, which should shift nothing, yet its vacuum step lies 0.26 ± 0.05 V from that of the stack with no layer, for an unknown cause. So the zero of these shifts is unsure by about that much, and those from the blank were mostly more negative than the measured ones. This layer's mean shift is negative from the blank and positive from the stack with no layer, so the calculation doesn't show which way it moves a threshold.", "threshold_shift_of_all_cells_V": {"mean": -0.188, "standard_error": 0.068, "cells": 127, "mean_from_the_stack_with_no_layer": 0.074}, "r2SCAN": {"vacuum_step_hafnia_less_silica_eV": -1.001, "slab_gap_eV": 3.767, "highest_filled_state_shares": {"Si": 0.0, "O": 0.96, "Hf": 0.04, "Dy": 0.0, "Ge": 0.0}, "lowest_empty_state_shares": {"Si": 0.03, "O": 0.6, "Hf": 0.1, "Dy": 0.04, "Ge": 0.23}, "threshold_shift_V": -0.931, "largest_force_left_eV_per_angstrom": 0.097, "dopants": {"Dy": {"effective_coordination_number": 5.37, "oxygen_bond_angstrom": 2.268, "share_of_its_oxygens_on_Si": 0.26, "share_of_its_oxygens_on_Hf": 0.68}, "Ge": {"effective_coordination_number": 3.88, "oxygen_bond_angstrom": 1.749, "share_of_its_oxygens_on_Si": 0.33, "share_of_its_oxygens_on_Hf": 0.67}}, "Si_O_Si_bridges": 42, "oxygens_on_one_Si": 12, "O_O_bonds": 0}, "structure_from_the_learned_potentials": {"cell_angstrom": [10.5, 10.5, 29.0], "elements": "Si O O O O Si Si O O O Si O Si O O Si Si O Si Si O O O O O O O Si O O Si O O O O O O O Si O Si Si O O Si O Si O O O O Si O O O O Si O O O Si O O Si O O Si O O Si Si Si O Hf Hf O O O O O O O O Hf O Hf O O O O O Hf O Hf O Hf O O O O O Hf Hf O O Hf Hf O O O O O Hf Hf O O O O Hf Hf O O O O Hf Hf O O O O Hf Hf O O Hf Hf O Hf Hf O O O Hf O O O O O O Dy Ge Dy Ge O Ge O O O Ge O Dy O Dy O O O", "tags": "0000010110110111001010101011001011000011011001010110110111100001101001002212221211111122212121211221211122121112221111221221121112222221122122111111111111111111111111", "positions_angstrom": [[2.89, 8.423, 5.719], [7.888, 6.806, 6.067], [8.286, 2.009, 7.046], [9.665, 8.575, 5.571], [4.387, 8.602, 5.144], [6.216, 1.058, 13.602], [6.776, 9.222, 8.601], [2.799, 5.607, 10.325], [5.465, 2.498, 13.635], [8.072, 8.752, 7.737], [0.634, 5.295, 13.113], [6.385, 5.364, 15.023], [1.938, 3.24, 6.786], [7.056, 0.0, 9.542], [4.726, 7.134, 16.108], [9.448, 5.21, 9.708], [1.843, 8.073, 8.26], [3.144, 2.26, 6.307], [8.918, 7.009, 13.262], [1.388, 6.0, 6.261], [5.819, 2.012, 10.491], [4.971, 0.527, 5.554], [0.146, 6.145, 10.219], [1.742, 9.541, 5.362], [8.092, 5.447, 10.57], [8.966, 5.626, 8.256], [0.963, 3.74, 12.765], [3.986, 3.172, 13.418], [0.643, 9.047, 7.719], [0.4, 2.81, 6.482], [0.728, 2.666, 9.258], [2.182, 4.626, 6.023], [4.748, 7.977, 13.02], [7.335, 7.027, 12.62], [7.006, 9.18, 5.309], [5.868, 2.868, 5.998], [1.496, 6.551, 7.793], [10.315, 5.756, 5.964], [1.609, 6.603, 10.706], [6.663, 7.982, 9.71], [8.16, 8.385, 6.142], [6.252, 0.505, 10.852], [7.056, 0.724, 12.251], [10.125, 0.452, 6.091], [8.85, 5.644, 6.632], [8.71, 3.296, 15.634], [0.329, 9.528, 6.181], [1.926, 8.002, 9.889], [4.987, 1.571, 8.058], [10.011, 3.683, 9.652], [1.55, 2.267, 10.577], [9.874, 1.693, 7.063], [4.072, 4.299, 12.272], [5.046, 9.973, 11.165], [2.157, 7.042, 5.284], [2.738, 9.507, 12.377], [4.297, 9.473, 12.551], [5.362, 5.964, 10.864], [6.972, 8.708, 15.02], [5.635, 9.435, 7.474], [4.702, 1.822, 6.465], [6.578, 3.609, 8.36], [3.113, 8.473, 7.336], [1.403, 2.233, 12.195], [7.364, 0.969, 14.79], [1.97, 3.516, 8.371], [4.165, 4.904, 10.777], [10.328, 1.296, 8.548], [8.047, 4.34, 6.168], [5.431, 2.744, 9.119], [7.188, 3.207, 6.89], [5.518, 9.542, 5.86], [3.481, 2.185, 22.028], [10.48, 0.715, 23.422], [3.479, 5.599, 19.826], [6.976, 2.185, 22.033], [5.226, 4.672, 23.798], [5.232, 7.113, 23.849], [8.699, 3.526, 20.062], [5.232, 9.922, 23.794], [0.075, 8.19, 17.827], [7.031, 0.49, 18.736], [8.807, 8.655, 20.23], [3.21, 9.632, 19.598], [3.507, 7.431, 18.824], [10.412, 4.41, 19.394], [10.478, 4.713, 21.841], [10.475, 7.436, 22.036], [10.486, 9.964, 21.837], [5.198, 0.158, 16.537], [1.733, 9.919, 23.792], [5.916, 7.248, 14.398], [3.478, 4.713, 21.843], [2.306, 2.284, 18.715], [10.478, 2.187, 22.035], [7.134, 5.032, 19.766], [1.652, 8.6, 20.259], [3.479, 7.434, 22.039], [8.726, 4.672, 23.797], [8.839, 0.337, 16.767], [6.983, 7.432, 22.03], [0.218, 6.942, 16.128], [8.105, 5.084, 16.145], [5.396, 6.007, 19.982], [1.733, 1.861, 23.845], [3.481, 0.715, 23.42], [5.722, 1.974, 18.728], [8.725, 7.117, 23.856], [9.028, 6.029, 19.727], [2.805, 1.828, 16.696], [5.766, 2.76, 17.001], [3.485, 9.959, 21.838], [6.979, 5.966, 23.425], [8.727, 3.302, 22.324], [5.746, 3.378, 20.081], [5.106, 8.984, 20.185], [7.039, 8.447, 17.899], [1.566, 0.444, 18.857], [6.978, 0.717, 23.424], [8.728, 8.552, 22.321], [3.479, 3.817, 14.831], [1.726, 4.669, 23.797], [8.733, 9.925, 23.789], [3.062, 9.404, 17.389], [7.023, 9.865, 16.577], [1.728, 8.55, 22.321], [2.147, 6.619, 16.517], [3.546, 4.242, 18.381], [0.757, 3.267, 17.771], [5.226, 1.865, 23.851], [5.228, 3.304, 22.323], [5.232, 8.55, 22.322], [1.722, 7.111, 23.851], [6.979, 9.962, 21.84], [10.474, 5.965, 23.427], [7.005, 9.281, 19.678], [1.588, 3.37, 20.223], [1.73, 3.303, 22.321], [3.476, 5.964, 23.428], [9.709, 8.288, 12.814], [8.727, 1.865, 23.85], [6.98, 4.71, 21.842], [10.443, 7.536, 19.68], [6.934, 5.057, 17.731], [1.277, 5.955, 19.635], [0.791, 5.353, 14.729], [0.257, 8.728, 15.317], [4.358, 3.823, 9.605], [2.882, 2.077, 12.918], [1.329, 3.299, 15.612], [8.892, 1.593, 15.518], [0.59, 10.191, 16.887], [3.394, 7.637, 17.103], [2.322, 10.271, 15.096], [6.907, 6.688, 10.847], [9.584, 5.596, 12.762], [0.115, 1.439, 15.294], [1.532, 6.452, 12.351], [3.535, 0.296, 16.156], [0.399, 1.104, 12.622], [4.853, 4.569, 16.509], [8.816, 6.685, 14.919], [0.882, 9.654, 13.367], [4.008, 1.087, 19.208], [4.998, 10.475, 13.721], [9.77, 5.49, 17.232]]}, "structure_after_r2SCAN": {"cell_angstrom": [10.5, 10.5, 29.0], "elements": "Si O O O O Si Si O O O Si O Si O O Si Si O Si Si O O O O O O O Si O O Si O O O O O O O Si O Si Si O O Si O Si O O O O Si O O O O Si O O O Si O O Si O O Si O O Si Si Si O Hf Hf O O O O O O O O Hf O Hf O O O O O Hf O Hf O Hf O O O O O Hf Hf O O Hf Hf O O O O O Hf Hf O O O O Hf Hf O O O O Hf Hf O O O O Hf Hf O O Hf Hf O Hf Hf O O O Hf O O O O O O Dy Ge Dy Ge O Ge O O O Ge O Dy O Dy O O O", "tags": "0000010110110111001010101011001011000011011001010110110111100001101001002212221211111122212121211221211122121112221111221221121112222221122122111111111111111111111111", "positions_angstrom": [[2.89, 8.423, 5.719], [7.888, 6.806, 6.067], [8.286, 2.009, 7.046], [9.665, 8.575, 5.571], [4.387, 8.602, 5.144], [6.073, 1.139, 13.555], [6.776, 9.222, 8.601], [2.706, 5.598, 10.278], [5.317, 2.571, 13.577], [8.072, 8.752, 7.737], [0.517, 5.366, 13.085], [6.198, 5.528, 14.957], [1.938, 3.24, 6.786], [7.061, -0.012, 9.558], [4.56, 7.352, 16.037], [9.4, 5.21, 9.717], [1.843, 8.073, 8.26], [3.144, 2.26, 6.307], [8.793, 7.07, 13.192], [1.388, 6.0, 6.261], [5.82, 2.039, 10.472], [4.971, 0.527, 5.554], [0.071, 6.182, 10.217], [1.742, 9.541, 5.362], [8.014, 5.438, 10.54], [8.966, 5.626, 8.256], [0.823, 3.797, 12.76], [3.84, 3.246, 13.406], [0.643, 9.047, 7.719], [0.4, 2.81, 6.482], [0.712, 2.681, 9.255], [2.182, 4.626, 6.023], [4.62, 8.059, 12.938], [7.218, 7.079, 12.564], [7.006, 9.18, 5.309], [5.868, 2.868, 5.998], [1.496, 6.551, 7.793], [10.315, 5.756, 5.964], [1.546, 6.616, 10.688], [6.6, 7.97, 9.672], [8.16, 8.385, 6.142], [6.222, 0.525, 10.832], [6.974, 0.753, 12.256], [10.125, 0.452, 6.091], [8.85, 5.644, 6.632], [8.582, 3.423, 15.567], [0.329, 9.528, 6.181], [1.9, 8.009, 9.884], [4.987, 1.571, 8.058], [9.988, 3.693, 9.652], [1.527, 2.324, 10.588], [9.874, 1.693, 7.063], [3.929, 4.322, 12.217], [4.977, 10.028, 11.099], [2.157, 7.042, 5.284], [2.622, 9.62, 12.273], [4.177, 9.556, 12.465], [5.274, 5.974, 10.824], [6.854, 8.857, 14.987], [5.635, 9.435, 7.474], [4.702, 1.822, 6.465], [6.578, 3.609, 8.36], [3.113, 8.473, 7.336], [1.278, 2.291, 12.194], [7.186, 1.115, 14.77], [1.97, 3.516, 8.371], [4.079, 4.912, 10.729], [10.328, 1.296, 8.548], [8.047, 4.34, 6.168], [5.416, 2.761, 9.108], [7.188, 3.207, 6.89], [5.518, 9.542, 5.86], [3.222, 2.396, 21.939], [10.221, 0.925, 23.332], [3.203, 5.771, 19.73], [6.718, 2.395, 21.944], [4.967, 4.883, 23.709], [4.973, 7.324, 23.76], [8.452, 3.732, 19.979], [4.974, 10.132, 23.706], [-0.131, 8.347, 17.736], [6.785, 0.711, 18.625], [8.551, 8.858, 20.14], [2.967, 9.831, 19.528], [3.267, 7.599, 18.741], [10.151, 4.604, 19.278], [10.219, 4.923, 21.752], [10.216, 7.647, 21.947], [10.227, 10.174, 21.748], [4.999, 0.353, 16.424], [1.474, 10.129, 23.703], [5.781, 7.411, 14.356], [3.219, 4.924, 21.754], [2.048, 2.449, 18.644], [10.22, 2.398, 21.946], [6.883, 5.243, 19.683], [1.41, 8.79, 20.17], [3.22, 7.644, 21.95], [8.468, 4.883, 23.708], [8.681, 0.469, 16.718], [6.724, 7.642, 21.941], [0.032, 7.088, 16.072], [7.903, 5.189, 16.078], [5.122, 6.165, 19.901], [1.474, 2.071, 23.756], [3.222, 0.925, 23.331], [5.466, 2.185, 18.596], [8.466, 7.327, 23.767], [8.781, 6.227, 19.63], [2.532, 1.916, 16.614], [5.555, 2.984, 16.876], [3.226, 10.169, 21.749], [6.72, 6.177, 23.336], [8.468, 3.513, 22.234], [5.529, 3.555, 19.969], [4.864, 9.192, 20.098], [6.797, 8.651, 17.851], [1.324, 0.616, 18.8], [6.719, 0.927, 23.335], [8.469, 8.763, 22.232], [3.335, 3.936, 14.792], [1.467, 4.879, 23.708], [8.474, 10.136, 23.7], [2.861, 9.586, 17.317], [6.828, 10.053, 16.522], [1.469, 8.76, 22.232], [1.978, 6.801, 16.414], [3.306, 4.403, 18.292], [0.529, 3.426, 17.665], [4.968, 2.076, 23.762], [4.969, 3.515, 22.234], [4.973, 8.761, 22.233], [1.464, 7.322, 23.762], [6.72, 10.173, 21.751], [10.215, 6.175, 23.338], [6.759, 9.524, 19.609], [1.331, 3.56, 20.13], [1.471, 3.513, 22.232], [3.217, 6.175, 23.339], [9.59, 8.331, 12.708], [8.468, 2.076, 23.761], [6.721, 4.92, 21.753], [10.192, 7.742, 19.607], [6.715, 5.244, 17.645], [1.013, 6.144, 19.54], [0.638, 5.458, 14.697], [0.077, 8.846, 15.223], [4.326, 3.833, 9.563], [2.719, 2.137, 12.977], [1.136, 3.402, 15.535], [8.735, 1.715, 15.457], [0.427, 10.332, 16.784], [3.206, 7.83, 17.022], [2.164, 10.338, 14.983], [6.825, 6.681, 10.812], [9.473, 5.659, 12.714], [-0.051, 1.545, 15.201], [1.458, 6.486, 12.329], [3.331, 0.432, 16.057], [0.243, 1.165, 12.543], [4.626, 4.796, 16.445], [8.657, 6.781, 14.842], [0.746, 9.713, 13.262], [3.771, 1.287, 19.108], [4.86, 10.552, 13.642], [9.549, 5.637, 17.172]]}, "notes_on_the_results": {"known_limit": "Where our DFT code holds a lanthanide's 4f shell in the core, it uses pslibrary's PAW files with an added f projector. That projector was set by agreement with VASP, so a repeat in VASP isn't wholly independent. "}, "run_times": ["melt and quench of 2 cells with the learned potential PET-MAD, 64 runs (166 atoms): 1,964 to 5,375 s each on 4 vCPUs (AMD EPYC, Intel Xeon).", "r²SCAN relaxation in our DFT code, 128 runs (166 atoms): 105 to 1,311 s each on 16 vCPUs (AMD EPYC, Intel Xeon).", "HSE06 single point in our DFT code, 4 runs (166 atoms): 472 to 553 s each on 16 vCPUs (AMD EPYC)."]}